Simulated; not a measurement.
{"formula": "C20H30Br2Th", "space_group": "Fmm2", "property": "band gap", "method": {"name": "HSE06, without phonons or spin–orbit coupling, but for the values that name the coupling", "program": "dft", "known_error": "In our tests on crystals of molecules or rare-gas atoms, HSE06's gap was 2 to 4.6 eV narrower than our G₀W₀'s and 3.8 narrower than one measured band gap, though 0.3 above one edge of absorption."}, "notes": ["HSE06's band edges were sought on its k-mesh, at points where the ground state's bands lie at or near their edges, and where its own levels pointed to a narrower gap. So a place that symmetry doesn't fix is usually taken from those bands, and is only rough.", "The change that spin–orbit coupling makes to the gap is from HSE06 made self-consistent with it.", "Coordinates of k are in the reciprocal axes of the conventional cell."], "structure": {"cell": {"a": 14.859, "b": 17.413, "c": 8.083}, "sites": [["Th", "4a", 0, 0, -0.0017], ["C", "8c", 0, 0.1585, 0.0257], ["C", "8c", 0, 0.1895, 0.1984], ["C", "16e", 0.0479, 0.1136, 0.7725], ["C", "16e", 0.0773, 0.1418, 0.9285], ["C", "16e", 0.1076, 0.1001, 0.6268], ["C", "16e", 0.1727, 0.1609, 0.9692], ["H", "8c", 0, 0.2523, 0.1991], ["H", "16e", 0.0593, 0.1707, 0.2673], ["H", "16e", 0.0743, 0.0673, 0.5296], ["H", "16e", 0.1275, 0.1553, 0.5724], ["H", "16e", 0.1698, 0.0702, 0.6588], ["H", "16e", 0.1836, 0.1669, 0.1021], ["H", "16e", 0.1905, 0.2157, 0.9108], ["H", "16e", 0.22, 0.1178, 0.9234], ["Br", "8d", 0.1463, 0, 0.2214]], "relaxed_in": "r²SCAN+rVV10", "starting_structure": "a measured one from the Crystallography Open Database"}, "values": {"band_gap_eV": 4.03, "gap_type": "direct", "valence_top_at": "near k = (0, 0, 0.51)", "conduction_bottom_at": "near k = (0, 0, 0.51)", "least_direct_gap_eV": 4.03, "band_gap_with_spin_orbit_eV": 3.97, "least_direct_gap_with_spin_orbit_eV": 3.97}, "ground_state": {"method": "r²SCAN+rVV10", "program": "dft", "energy_above_hull_meV_per_atom": 60, "band_gap_eV": 3.05, "band_gap_with_spin_orbit_eV": 3.01, "magnetic_order": "none"}, "notes_on_the_results": {"notes": ["The conduction bands are as low at the zone-boundary point k = (0.5, 0.5, 0.5), to within 0.01 eV."]}, "run_times": {"this_property": ["HSE06 single point with band energies, 2 runs (53 atoms): 14 s (2×2×2 k-mesh, bands at 2 k-points) and 90 s (3×3×3 k-mesh, bands at 8 k-points) on 16 vCPUs.", "HSE06+SOC single point with band energies (53 atoms, 2×2×2 k-mesh, bands at 2 k-points): 1.8 min on 32 vCPUs (Intel Xeon).", "Together these used 84 vCPU-minutes."]}}